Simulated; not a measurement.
{"title": "Bi in place of Si, by its depth in H-covered Si(001)-2×1", "sort": "surface segregation", "process": "epitaxy on Si from the vapour, or its doping, pretreatment or contamination", "equation": "Bi (deep) + Si (shallow) → Bi (shallow) + Si (deep)", "surface": "H-covered Si(001)-2×1: rows of dimers, eight to a cell. Each dangling bond bears H.", "series": [{"series": "surface segregation, as the dopant changes (crystal: Si; face: (001)-2×1; cover: H)", "what_changes": "the dopant", "here": "Bi"}, {"series": "surface segregation, as the cover changes (dopant: Bi; crystal: Si; face: (001)-2×1)", "what_changes": "the cover", "here": "H"}, {"series": "surface segregation, as the crystal changes (dopant: Bi; face: (001)-2×1; cover: H)", "what_changes": "the crystal", "here": "Si"}, {"series": "surface segregation, as the face changes (dopant: Bi; crystal: Si; cover: H)", "what_changes": "the face", "here": "(001)-2×1"}, {"series": "surface segregation, as the strain changes (dopant: Bi; crystal: Si; face: (001)-2×1; cover: H)", "what_changes": "the strain", "here": "none"}], "method": {"slab": "The slab has 14 atomic layers, and was built at the bulk's r²SCAN+rVV10 lattice constants. Its lowest two layers are held, as is the underside's ending of H. The top's reconstruction and cover were chosen, and weren't tested against others. The dopant was relaxed from the lattice's sites. No other form, such as an interstitial, was searched for. For this record DFT relaxed all but the 64 held atoms of the slab's 272 (BiSi₂₂₃H₄₈), in a periodic cell of 15.37 by 15.37 Å at 90° (2.36 nm²) that is 32.5 Å high. Any DFT that went into making the slab beforehand, as for its lattice constants, was done in our DFT code, another plane-wave PAW code.", "dft": "Plane-wave PAW DFT in VASP 6.6.1, with a cutoff of 500 eV, the single k-point (0.25, 0.25), Gaussian smearing of 0.02 eV and a dipole correction. Each gas is one molecule in a box, at the same cutoff. The PAW datasets are VASP's Bi_d_GW, H_GW and Si, whose projectors are applied in real space on slabs. Structures were converged on r²SCAN+rVV10's own forces, to 0.03 eV/Å unless a doubt says otherwise, by our optimiser, in which a learned potential only chooses the next point. Each energy is then a single point from a fresh start, with its total moment held at a whole number. Where a closed shell on a slab had orbitals that polarise easily, or a narrow gap, a start with opposed moments was tried too, and a triplet if that won, if the gap was narrow or, in r²SCAN+rVV10, if one atom had filled and empty levels close together. A molecule with a small gap was tried at other total moments. Other methods began from r²SCAN+rVV10's moments, and on a slab kept an open shell's total. The lowest state is given, and that search can miss a lower one. The values in HSE06-D3(BJ), rev-vdW-DF2 and RPBE are such single points on r²SCAN+rVV10's structures, and not those methods' own minima or saddles. RPBE has no dispersion term, so can put a state that dispersion binds, as it does a large adsorbed molecule, far too high. Short launches in RPBE start each run, seed its spins, and print the charges of r²SCAN+rVV10's orbitals, which they then hold still. Their energies and forces, of which VASP can warn, aren't used.", "search": "Each slab was relaxed by DFT from the built lattice, with no search for rebuilt forms, so a lower form may exist."}, "known_errors": ["This sort of step missed our check against measurements. Against 6 measured segregation enthalpies on Si(001) and Ge(001), r²SCAN+rVV10 was off by 0.29 eV on average (53% of their mean size), and too low in 4. On the same structures the error was 0.30 eV (53%) in HSE06-D3(BJ), 0.26 eV (47%) in rev-vdW-DF2, 0.28 eV (51%) in RPBE. Of 9 differences over 0.3 eV between those cases, r²SCAN+rVV10 had the right sign in 8, and was off by 0.39 eV (72%) on average. The references are all one laboratory's, from growth that may not have reached equilibrium, and no compound was checked. These checks, and any counts of repeated searches, are from calculations in our DFT code, another code. On our DFT code's structures for 81 cases, VASP's barriers and energies differed from that code's by a mean 0.016 eV in r²SCAN+rVV10 (1.4% of their mean size), by 0.009 eV or less in HSE06-D3(BJ) and RPBE (under 1%), and by 0.031 eV in rev-vdW-DF2 (3%). In the 38 quickest of 64 cases that were repeated whole, r²SCAN+rVV10's values differed by a median 0.013 eV (1%). But three of those searches ended with another path or site, and had values up to fourfold, or 1.5 eV, apart.", "In our DFT code, a finer k-mesh moved barriers and reaction energies by under 0.01 eV on average (under 1%), and by 0.17 eV at most.", "Segregation energies can depend more on the k-mesh than that average, where the dopant gives a carrier. A dopant can also give its carrier to the surface's own states, and its energy then needn't have levelled off by the deep reference's layer. Those tests were in our DFT code.", "Energies are electronic ones, extrapolated to no smearing, with no zero-point, thermal or entropy terms and no spin–orbit coupling. They hold for this slab and coverage, and the slab's size wasn't varied for this case."], "doubts": ["Some of these results are doubtful; see the notes after them."], "values": [{"quantity": "segregation energy to the top atomic layer", "definition": "The neutral slab's energy with the Bi atom there, less that with it in the ninth atomic layer, so it's negative where the shallower site is favoured. There is one Bi atom to 236 Å² of the face, so neither state is the dilute bulk's. In a covered site the Bi atom starts bonded to that site's H.", "eV": {"r²SCAN+rVV10": -0.28, "HSE06-D3(BJ)": -0.19, "rev-vdW-DF2": -0.27, "RPBE": -0.27}, "agreement": "The slab's 3 methods with dispersion agree on the sign, and span 0.09 eV, or 32% of r²SCAN+rVV10's value. RPBE, without dispersion, has the same sign as r²SCAN+rVV10."}, {"quantity": "segregation energy to the second atomic layer", "definition": "As for the value before, at this site.", "eV": {"r²SCAN+rVV10": -0.3, "HSE06-D3(BJ)": -0.18, "rev-vdW-DF2": -0.31, "RPBE": -0.35}, "agreement": "The slab's 3 methods with dispersion agree on the sign, and span 0.13 eV, or 43% of r²SCAN+rVV10's value. RPBE, without dispersion, has the same sign as r²SCAN+rVV10."}, {"quantity": "segregation energy to the third atomic layer (between the dimer rows)", "definition": "As for the value before, at this site.", "eV": {"r²SCAN+rVV10": -0.21, "HSE06-D3(BJ)": -0.14, "rev-vdW-DF2": -0.21, "RPBE": -0.25}, "agreement": "The slab's 3 methods with dispersion agree on the sign, and span 0.07 eV, or 33% of r²SCAN+rVV10's value. RPBE, without dispersion, has the same sign as r²SCAN+rVV10."}, {"quantity": "segregation energy to the third atomic layer (under a dimer row)", "definition": "As for the value before, at this site.", "eV": {"r²SCAN+rVV10": 0.09, "HSE06-D3(BJ)": 0.16, "rev-vdW-DF2": 0.06, "RPBE": 0.06}, "agreement": "The slab's 3 methods with dispersion agree on the sign, and span 0.10 eV. RPBE, without dispersion, has the same sign as r²SCAN+rVV10."}, {"quantity": "segregation energy to the fourth atomic layer (between the dimer rows)", "definition": "As for the value before, at this site.", "eV": {"r²SCAN+rVV10": -0.19, "HSE06-D3(BJ)": -0.14, "rev-vdW-DF2": -0.18, "RPBE": -0.2}, "agreement": "The slab's 3 methods with dispersion agree on the sign, and span 0.05 eV, or 26% of r²SCAN+rVV10's value. RPBE, without dispersion, has the same sign as r²SCAN+rVV10."}, {"quantity": "segregation energy to the fourth atomic layer (under a dimer row)", "definition": "As for the value before, at this site.", "eV": {"r²SCAN+rVV10": 0.21, "HSE06-D3(BJ)": 0.25, "rev-vdW-DF2": 0.17, "RPBE": 0.15}, "agreement": "The slab's 3 methods with dispersion agree on the sign, and span 0.08 eV, or 38% of r²SCAN+rVV10's value. RPBE, without dispersion, has the same sign as r²SCAN+rVV10."}, {"quantity": "segregation energy to the sixth atomic layer", "definition": "As for the value before, at this site.", "eV": {"r²SCAN+rVV10": 0.0, "HSE06-D3(BJ)": 0.0, "rev-vdW-DF2": 0.0, "RPBE": -0.01}, "agreement": "The slab's 3 methods with dispersion span 0.00 eV."}, {"quantity": "segregation energy to the top atomic layer, with that site's H gone to the gas as ½ H₂", "definition": "The energy of the slab with a bare Bi atom in its top layer and of half a H₂ molecule, less that of the wholly covered slab with the Bi atom in the ninth atomic layer.", "eV": {"r²SCAN+rVV10": -1.75, "HSE06-D3(BJ)": -1.66, "rev-vdW-DF2": -1.77, "RPBE": -1.9}, "agreement": "The slab's 3 methods with dispersion agree on the sign, and span 0.11 eV, or 6% of r²SCAN+rVV10's value. RPBE, without dispersion, has the same sign as r²SCAN+rVV10."}], "notes": ["HSE06-D3(BJ)'s values, and any that build on them, are less sure for the state “Bi in the second atomic layer”, the state “Bi in the third atomic layer (between the dimer rows)”, the state “Bi in the third atomic layer (under a dimer row)”, the state “Bi in the fourth atomic layer (between the dimer rows)”, the state “Bi in the fourth atomic layer (under a dimer row)”, the state “Bi in the sixth atomic layer” and the state “Bi in the ninth atomic layer”, where r²SCAN+rVV10's gap is under 0.3 eV, since exact exchange on so few k-points can open a false gap.", "HSE06-D3(BJ)'s exact exchange is on VASP's coarser grid (PRECFOCK = Fast). "], "states": {"about": "All of these are r²SCAN+rVV10's, unless a key names another method. An atom's number is its place in the cell, and a bonded neighbour is any atom within about 1.3 times the sum of the covalent radii, which at a saddle can be a mere contact. An atom's moment is that within its Voronoi cell. A slab's gap and edges are those of the whole thin slab at its k-points, surface states and underside included, so they aren't the material's own. Those points omit Γ, so they can overstate even the slab's gap, and serve only to compare states. Where a molecule has no bound empty level, its LUMO is a state of its box. The dipole is the whole cell's, and is positive where its positive end is on top. Bader's charges are left out where their basins were doubtful, and on a slab with covalent bonds between like atoms, where their signs can mislead. Hirshfeld's are on another scale, and are usually several times smaller. ", "each": [{"state": "Bi in the top atomic layer", "formula": "BiSi₂₂₃H₄₈", "forms_relaxed_by_dft": 1, "bonded_neighbours_Å": {"Bi11": "H271 1.84, Si27 2.68, Si23 2.68"}, "hirshfeld_charges_e": {"Bi11": 0.15}, "moments_muB": {"cell": 1.0, "Si12": 0.58, "H271": 0.11}, "gap_eV": {"r²SCAN+rVV10": 1.1, "HSE06-D3(BJ)": 1.45}, "band_edges_from_the_vacuum_eV": {"r²SCAN+rVV10": {"highest_filled": -4.97, "lowest_empty": -3.86}, "HSE06-D3(BJ)": {"highest_filled": -5.18, "lowest_empty": -3.74}}, "dipole_e_Å": 0.27, "positions_Å": "Bi11 7.89 7.69 25.08; Si23 7.76 5.72 23.26; Si27 7.76 9.65 23.26; H271 6.05 7.69 25.17"}, {"state": "Bi in the second atomic layer", "formula": "BiSi₂₂₃H₄₈", "forms_relaxed_by_dft": 1, "bonded_neighbours_Å": {"Bi23": "Si11 2.70, Si7 2.70, Si39 2.72, Si38 2.75"}, "hirshfeld_charges_e": {"Bi23": 0.13}, "moments_muB": {"cell": 1.0, "Si38": 0.21, "Si7": 0.14, "Si11": 0.14}, "gap_eV": {"r²SCAN+rVV10": 0.29, "HSE06-D3(BJ)": 0.45}, "band_edges_from_the_vacuum_eV": {"r²SCAN+rVV10": {"highest_filled": -3.95, "lowest_empty": -3.66}, "HSE06-D3(BJ)": {"highest_filled": -3.96, "lowest_empty": -3.51}}, "dipole_e_Å": 0.28, "positions_Å": "Si7 8.64 3.52 24.75; Si11 8.64 8.01 24.75; Bi23 7.59 5.76 23.69; Si38 5.53 5.77 21.86; Si39 9.60 5.76 21.87"}, {"state": "Bi in the third atomic layer (between the dimer rows)", "formula": "BiSi₂₂₃H₄₈", "forms_relaxed_by_dft": 1, "bonded_neighbours_Å": {"Bi38": "Si23 2.66, Si22 2.66, Si54 2.68, Si58 2.68"}, "hirshfeld_charges_e": {"Bi38": 0.15}, "moments_muB": {"cell": 1.0}, "gap_eV": {"r²SCAN+rVV10": 0.12, "HSE06-D3(BJ)": 0.21}, "band_edges_from_the_vacuum_eV": {"r²SCAN+rVV10": {"highest_filled": -3.75, "lowest_empty": -3.63}, "HSE06-D3(BJ)": {"highest_filled": -3.69, "lowest_empty": -3.48}}, "dipole_e_Å": 0.38, "positions_Å": "Si22 3.48 5.77 23.50; Si23 8.04 5.76 23.50; Bi38 5.76 5.77 22.12; Si54 5.76 3.63 20.51; Si58 5.76 7.91 20.51"}, {"state": "Bi in the third atomic layer (under a dimer row)", "formula": "BiSi₂₂₃H₄₈", "forms_relaxed_by_dft": 1, "bonded_neighbours_Å": {"Bi39": "Si55 2.62, Si59 2.62, Si23 2.66, Si24 2.66"}, "hirshfeld_charges_e": {"Bi39": 0.15}, "moments_muB": {"cell": 1.0}, "gap_eV": {"r²SCAN+rVV10": 0.09, "HSE06-D3(BJ)": 0.17}, "band_edges_from_the_vacuum_eV": {"HSE06-D3(BJ)": {"highest_filled": -3.63, "lowest_empty": -3.47}}, "dipole_e_Å": 0.36, "positions_Å": "Si23 7.61 5.77 23.55; Si24 11.61 5.76 23.55; Bi39 9.61 5.77 21.79; Si55 9.61 3.61 20.29; Si59 9.61 7.92 20.29"}, {"state": "Bi in the fourth atomic layer (between the dimer rows)", "formula": "BiSi₂₂₃H₄₈", "forms_relaxed_by_dft": 1, "bonded_neighbours_Å": {"Bi58": "Si74 2.67, Si75 2.67, Si42 2.67, Si38 2.67"}, "hirshfeld_charges_e": {"Bi58": 0.15}, "moments_muB": {"cell": 1.0}, "gap_eV": {"r²SCAN+rVV10": 0.1, "HSE06-D3(BJ)": 0.19}, "band_edges_from_the_vacuum_eV": {"r²SCAN+rVV10": {"highest_filled": -3.73, "lowest_empty": -3.63}, "HSE06-D3(BJ)": {"highest_filled": -3.65, "lowest_empty": -3.46}}, "dipole_e_Å": 0.38, "positions_Å": "Si38 5.77 5.53 22.27; Si42 5.77 9.84 22.27; Bi58 5.77 7.69 20.69; Si74 3.68 7.69 19.03; Si75 7.86 7.69 19.02"}, {"state": "Bi in the fourth atomic layer (under a dimer row)", "formula": "BiSi₂₂₃H₄₈", "forms_relaxed_by_dft": 1, "bonded_neighbours_Å": {"Bi59": "Si39 2.61, Si43 2.61, Si75 2.62, Si76 2.62"}, "hirshfeld_charges_e": {"Bi59": 0.14}, "moments_muB": {"cell": 1.0}, "gap_eV": {"r²SCAN+rVV10": 0.05, "HSE06-D3(BJ)": 0.11}, "band_edges_from_the_vacuum_eV": {"HSE06-D3(BJ)": {"highest_filled": -3.56, "lowest_empty": -3.45}}, "dipole_e_Å": 0.44, "positions_Å": "Si39 9.61 5.54 21.94; Si43 9.60 9.83 21.94; Bi59 9.61 7.69 20.44; Si75 7.39 7.69 19.05; Si76 11.82 7.69 19.05"}, {"state": "Bi in the sixth atomic layer", "formula": "BiSi₂₂₃H₄₈", "forms_relaxed_by_dft": 1, "bonded_neighbours_Å": {"Bi87": "Si102 2.63, Si71 2.64, Si75 2.64, Si103 2.65"}, "hirshfeld_charges_e": {"Bi87": 0.14}, "moments_muB": {"cell": 1.0}, "gap_eV": {"r²SCAN+rVV10": 0.07, "HSE06-D3(BJ)": 0.15}, "band_edges_from_the_vacuum_eV": {"HSE06-D3(BJ)": {"highest_filled": -3.64, "lowest_empty": -3.5}}, "dipole_e_Å": 0.28, "positions_Å": "Si71 7.63 3.62 19.37; Si75 7.63 7.91 19.37; Bi87 7.65 5.77 17.84; Si102 5.54 5.77 16.29; Si103 9.84 5.76 16.34"}, {"state": "Bi in the ninth atomic layer", "formula": "BiSi₂₂₃H₄₈", "forms_relaxed_by_dft": 1, "bonded_neighbours_Å": {"Bi139": "Si122 2.63, Si151 2.63, Si155 2.63, Si123 2.64"}, "hirshfeld_charges_e": {"Bi139": 0.14}, "moments_muB": {"cell": 1.0}, "gap_eV": {"r²SCAN+rVV10": 0.07, "HSE06-D3(BJ)": 0.14}, "band_edges_from_the_vacuum_eV": {"HSE06-D3(BJ)": {"highest_filled": -3.69, "lowest_empty": -3.55}}, "dipole_e_Å": 0.15, "positions_Å": "Si122 5.54 7.69 15.28; Si123 9.85 7.68 15.33; Bi139 7.71 7.69 13.79; Si151 7.70 5.55 12.26; Si155 7.69 9.83 12.26"}, {"state": "Bi in the top atomic layer, without that site's H", "formula": "BiSi₂₂₃H₄₇", "forms_relaxed_by_dft": 1, "bonded_neighbours_Å": {"Bi11": "Si23 2.69, Si27 2.69, Si12 2.75"}, "hirshfeld_charges_e": {"Bi11": 0.12}, "gap_eV": {"r²SCAN+rVV10": 1.36, "HSE06-D3(BJ)": 1.78}, "band_edges_from_the_vacuum_eV": {"r²SCAN+rVV10": {"highest_filled": -4.98, "lowest_empty": -3.62}, "HSE06-D3(BJ)": {"highest_filled": -5.2, "lowest_empty": -3.42}}, "dipole_e_Å": 0.26, "positions_Å": "Bi11 8.24 7.69 25.04; Si12 10.94 7.69 24.51; Si23 7.80 5.73 23.25; Si27 7.80 9.65 23.25"}, {"state": "H₂ in the gas", "formula": "H₂", "bonded_neighbours_Å": {"H1": "H2 0.74"}, "hirshfeld_charges_e": {"H1": 0.0}, "homo_lumo_gap_eV": {"r²SCAN+rVV10": 10.86, "HSE06-D3(BJ)": 11.46}}]}, "notes_on_the_results": {"doubts": ["In the state “Bi in the top atomic layer”, Bi11–Si12 has opened to 3.46 Å, so the dopant doesn't have all of that site's bonds."]}, "run_times": ["r²SCAN+rVV10 relaxation in VASP, with the learned potential PET-MAD choosing the steps, 9 runs (271 to 272 atoms): 4,104 to 20,599 s each on 32 vCPUs (AMD EPYC, Intel Xeon).", "r²SCAN+rVV10 single point in VASP, after a rough start in RPBE, 9 runs (271 to 272 atoms): 1,237 to 5,941 s each on 32 vCPUs (AMD EPYC, Intel Xeon).", "r²SCAN+rVV10 relaxation of a molecule in VASP, with the learned potential PET-MAD choosing the steps (2 atoms): 67 s on 8 vCPUs (AMD EPYC).", "r²SCAN+rVV10 single point of a molecule in VASP, after a rough start in RPBE (2 atoms): 107 s on 8 vCPUs (Intel Xeon).", "rev-vdW-DF2 single point in VASP, after a rough start in RPBE, 9 runs (271 to 272 atoms): 1,218 to 3,026 s each on 32 vCPUs (AMD EPYC, Intel Xeon).", "RPBE single point in VASP, after a rough start in RPBE, 9 runs (271 to 272 atoms): 806 to 2,457 s each on 32 vCPUs (AMD EPYC, Intel Xeon).", "HSE06-D3(BJ) single point in VASP, after a rough start in RPBE, 9 runs (271 to 272 atoms): 8,384 to 33,423 s each on 32 vCPUs (AMD EPYC, Intel Xeon).", "rev-vdW-DF2 single point of a molecule in VASP, after a rough start in RPBE (2 atoms): 34 s on 8 vCPUs (AMD EPYC).", "RPBE single point of a molecule in VASP, after a rough start in RPBE (2 atoms): 19 s on 8 vCPUs (AMD EPYC).", "HSE06-D3(BJ) single point of a molecule in VASP, after a rough start in RPBE (2 atoms): 26 s on 8 vCPUs (AMD EPYC)."]}